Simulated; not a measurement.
{"formula": "ScNi2B2", "space_group": "I4/mmm", "property": "orbital make-up of the electronic states", "method": {"name": "r²SCAN, with Löwdin's projections of the states", "program": "our DFT code", "known_error": "In our tests on 61 crystals, our DFT code and VASP agreed within 0.05 eV on a centre and 1 point on a share nine times in ten, but another choice of orbitals often changes a share by 10 to 60% of itself, and typically moves a centre by 0.1 eV, or by 0.3 for an early metal's d and 0.7 for a metal's p."}, "notes": ["Our DFT code projects the states on free atoms' orbitals, made orthogonal by Löwdin's method, and our own script averages over energy, so counts and shares are approximate.", "A shell's centre is the mean energy of the middle 80% of its filled states, over all its element's atoms, and its marks are the means around their 10% and 90% points. Its count includes its share of the bonds, so a formally empty shell has one too.", "Energies are from the Fermi level, and states are counted down to −12 eV, or −17 for Sc 3d and B 2p. A shell may have gaps between its marks, so its centre is a mean and needn't be a level. Weight in a distant band can pull a mark far out, and the centre too.", "Densities of states are of both spins, and are converged to about 5%, except beside narrow peaks and in dips. Those at the Fermi level are averaged over about 0.1 eV, so beside a steep edge they take in its tail.", "The rest of the states lies in shells that aren't named, such as most elements' outer s, or in no orbital, as between the atoms. Most metals' empty p shells aren't projected on, so their neighbours' counts and shares take in part of that weight.", "The d shell of Sc is wide enough to take in part of the neighbours' states, so its weight in the filled states and at the Fermi level can be too high."], "caution": "The crystal's structure or ground state is in some doubt; see the notes after the results.", "values": {"filled_shells": {"Sc 3d": {"electrons_per_atom": 1.9, "centre_eV": -2.96, "lower_mark_eV": -7.8, "upper_mark_eV": -0.3}, "Ni 3d": {"electrons_per_atom": 8.7, "centre_eV": -2.8, "lower_mark_eV": -4.7, "upper_mark_eV": -1.3}, "B 2p": {"electrons_per_atom": 2.8, "centre_eV": -3.87, "lower_mark_eV": -7.1, "upper_mark_eV": -0.9}}, "states_at_the_fermi_level_per_eV_per_atom": 0.6, "mean_states_per_eV_per_atom_in_ranges_from_the_fermi_level": {"−1.5 to 0 eV": 0.52, "−0.3 to 0 eV": 0.53, "0 to 0.3 eV": 0.58, "0 to 1.5 eV": 0.46}, "shares_at_the_fermi_level_percent": {"Ni 3d": 45, "B 2p": 26, "Sc 3d": 23, "the rest": 6}, "states_at_the_fermi_level_per_eV_per_atom_of_its_element": {"Sc 3d": 0.68, "Ni 3d": 0.68, "B 2p": 0.39}}, "structure": {"cell": {"a": 3.43, "c": 8.587}, "sites": [["Sc", "2a", 0, 0, 0], ["Ni", "4d", 0, 0.5, 0.25], ["B", "4e", 0, 0, 0.3945]], "relaxed_in": "r²SCAN", "starting_structure": "a calculated one from the Alexandria database"}, "ground_state": {"method": "r²SCAN", "program": "our DFT code", "energy_above_hull_meV_per_atom": 17, "magnetic_order": "ferromagnetic", "kind_of_order_is_decided_in_this_method": false}, "notes_on_the_results": {"notes": ["Within 1.5 eV of the Fermi level the density of states, per eV and atom and averaged over about 0.1 eV, is highest (0.79) at the lower end of that range. Within 1.5 eV of the Fermi level it is lowest (0.29) at the upper end of that range.", "The remaining notes are on the crystal's structure and ground state.", "The magnetic order is undecided, since the lowest states are too close to rank with confidence. DFT often gives a metal weak moments that the real one lacks, so this one's may not be real."]}, "run_times": {"this_property": ["Our DFT code, r²SCAN single point with density of states (5 atoms, 11×11×11 k-mesh, 21×21×21 k-mesh for the density of states, spin-polarised): 20 s on 16 vCPUs (AMD EPYC)."]}}